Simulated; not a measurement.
{"formula": "SrYAg10", "space_group": "Pmmm", "property": "relaxed structure and formation energy", "method": {"name": "r²SCAN", "program": "dft", "known_error": "On alloys and other crystals with few anions or none in our tests, it missed measured formation enthalpies by 0.05 eV per atom and volumes by 1.5% on average. Its competing phases and elements may have used any of our builds. Put on one zero, their energies agreed within 0.13 meV per atom in nine of ten, but about one magnetic run in fifty ended in another state."}, "notes": ["A learned potential took the relaxation's first steps, and DFT finished it. No distortion of lower symmetry was looked for, except any that an order of spins or orbitals brings, so the crystal may be unstable against one.", "The hull is built from a list of measured and predicted phases of these elements, in the same method. Most of those were relaxed by a learned potential and then loosely by DFT, which in a few left the potential's cell as it was.", "In our tests the cohesive energies of 22 transition metals missed by 0.4 eV per atom on average, and a compound carries its elements' errors in proportion.", "The states at the Fermi level are averaged over about 0.1 eV.", "A label such as Ag1 counts that element's sites, in the structure's order.", "The formation energy is relative to fcc Sr (ferromagnetic in r²SCAN, unlike the real metal; the moments lower that metal by about 8 meV per Sr atom), hcp Y (ferromagnetic in r²SCAN, unlike the real metal; the moments lower that metal by about 40 meV per Y atom) and fcc Ag.", "Our list of phases has no other structure of this formula, so none was compared."], "values": {"formation_energy_eV_per_atom": -0.136, "energy_above_hull_meV_per_atom": 47, "cohesive_energy_eV_per_atom": 3.02, "band_gap_eV": 0.0, "states_at_fermi_level_per_eV_per_atom": 0.51, "unenhanced_sommerfeld_coefficient_mJ_per_K2_per_mol_of_atoms": 1.19, "density_g_per_cm3": 8.3, "volume_Å3_per_atom": 20.94, "magnetic_order": "none", "dimensions_of_bonding": 3, "is_polar": false, "nearest_neighbours_Å": {"Ag–Ag": 2.76, "Y–Ag": 3.14, "Sr–Ag": 3.28}, "neighbours": {"Sr": "18 Ag at 3.28 to 3.68 Å", "Y": "18 Ag at 3.14 to 3.63 Å", "Ag1": "8 Ag (4 at 2.76 and 4 at 2.79 Å) and 4 Y at 3.63 Å [distorted icosahedron]", "Ag2": "8 Ag (4 at 2.84 and 4 at 2.88 Å) and 4 Sr at 3.63 Å [distorted icosahedron]", "Ag3": "9 Ag at 2.79 to 3.22 Å, 2 Y at 3.20 Å and 1 Sr at 3.29 Å", "Ag4": "9 Ag at 2.81 to 3.41 Å, 1 Y at 3.14 Å and 2 Sr at 3.28 Å", "Ag5": "8 Ag (2 at 2.76, 2 at 2.81 and 4 at 2.84 Å), 2 Y at 3.58 Å and 2 Sr at 3.68 Å [distorted icosahedron]"}, "lowest_mixture_of_other_formulas": [{"formula": "SrAg5", "space_group": "P6/mmm", "share_of_atoms": 0.5, "formation_energy_eV_per_atom": -0.181, "structure_is_from": "the Materials Project"}, {"formula": "Y14Ag51", "space_group": "P-6", "share_of_atoms": 0.387, "formation_energy_eV_per_atom": -0.239, "structure_is_from": "the Materials Project"}, {"formula": "Ag", "share_of_atoms": 0.113}], "energy_above_that_mixture_meV_per_atom": 47}, "structure": {"cell": {"a": 4.633, "b": 5.601, "c": 9.68}, "sites": [["Sr", "1a", 0, 0, 0], ["Y", "1g", 0, 0.5, 0.5], ["Ag", "1d", 0.5, 0, 0.5], ["Ag", "1f", 0.5, 0.5, 0], ["Ag", "2q", 0, 0, 0.3398], ["Ag", "2r", 0, 0.5, 0.176], ["Ag", "4v", 0.5, 0.2539, 0.2562]], "relaxed_in": "r²SCAN", "before_relaxation": {"source": "a guess, made by putting other elements into a known structure and scaling its cell", "space_group": "Pmmm", "cell": {"a": 4.482, "b": 5.789, "c": 9.914}, "sites": [["Sr", "1a", 0, 0, 0], ["Y", "1g", 0, 0.5, 0.5], ["Ag", "1d", 0.5, 0, 0.5], ["Ag", "1f", 0.5, 0.5, 0], ["Ag", "2q", 0, 0, 0.3401], ["Ag", "2r", 0, 0.5, 0.1747], ["Ag", "4v", 0.5, 0.2568, 0.2601]]}}, "notes_on_the_results": {"notes": ["No lower state came from starting with parallel spins."]}, "run_times": {"relaxation_and_ground_state": ["The learned potential PET-MAD, first guess at the structure, which DFT may not use (12 atoms): 15 s on 4 vCPUs (AMD EPYC).", "r²SCAN single point, 4 runs (12 atoms): from 11 s (140 k-points, light settings) to 39 s (40 k-points, spin-polarised) on 4 vCPUs, summing to 1.8 min.", "r²SCAN single point (12 atoms, 378 k-points): 13 s on 16 vCPUs (Intel Xeon).", "r²SCAN relaxation, 2 runs (12 atoms, 5 steps): 20 s (150 k-points) and 29 s (378 k-points) on 16 vCPUs (Intel Xeon).", "r²SCAN single point with band energies (12 atoms, 180 k-points, bands at 170 k-points): 45 s on 16 vCPUs (Intel Xeon).", "Together these used 37 vCPU-minutes."]}}